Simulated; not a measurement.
{"formula": "Zn2VN3", "space_group": "Cmc2_1", "property": "point defect", "of": {"defect": "V on Zn's site"}, "method": {"name": "DD-RSH-CAM supercell at one k-point, with the atoms held where r²SCAN left them after a search in PBEsol, and corrected for its size", "program": "Our DFT code for the hybrid's energies, with VASP 6.6.1 for the search and the defect's orbitals, our DFT code for the band gap and the permittivities, and pydefect 0.10.1 for the correction", "known_error": "This sort of defect wasn't checked systematically, but donors' levels deeper than 0.1 eV were 0.4 eV from measured ones on average, and anion vacancies' 0.2 eV. Those checks against measurement, and any on this hybrid's levels in the notes, took its energies from VASP, and weren't repeated with our DFT code's, which are used here."}, "notes": ["Charges from +3 to −1 were calculated, in a supercell of 72 atoms whose images lie 9.5 Å apart. There, at one mean-value k-point, away from Γ, VASP relaxed 22 defect structures with PBEsol, and then, with r²SCAN, the best at each charge that the defect held. A relaxation stops, often at its first step in the second functional, once it is predicted to gain under 4 meV more in the first or 8 meV in the second, and that gain is counted. One that runs out of steps may have up to 50 meV left. The size correction (after Kumagai and Oba) uses a static permittivity of 14.6 to 17.3 by axis.", "Where V has a partly filled d or f shell, its levels are less sure, since its structures and spins come from semilocal functionals, and a hybrid too can misplace such a shell.", "Only the nearest neighbours are listed, so longer bonds may be left out.", "The remaining notes are on the crystal's structure and ground state.", "The gap in r²SCAN is typically 20 to 30% too narrow, by our tests."], "caution": "Some of these results are doubtful; see the notes after them.", "structure": {"cell": {"a": 9.475, "b": 5.555, "c": 5.225}, "sites": [["Zn", "8b", 0.1665, 0.1642, 0], ["V", "4a", 0, 0.337, 0.4885], ["N", "4a", 0, 0.3548, 0.8453], ["N", "8b", 0.1524, 0.1803, 0.3869]], "relaxed_in": "r²SCAN", "starting_structure": "a calculated one from the Materials Project"}, "values": {"host_band_gap_eV": 2.76, "stable_charges": [3, 2, 1, 0], "further_charges_may_be_stable": true, "transition_levels": [{"charges": "+3/+2", "above_valence_band_eV": 0.54, "below_conduction_band_eV": 2.22}, {"charges": "+2/+1", "above_valence_band_eV": 1.33, "below_conduction_band_eV": 1.43}, {"charges": "+1/0", "above_valence_band_eV": 2.19, "below_conduction_band_eV": 0.56}]}, "ground_state": {"method": "r²SCAN", "program": "our DFT code", "energy_above_hull_meV_per_atom": 0, "magnetic_order": "none"}, "notes_on_the_results": {"notes": ["VASP then ran DD-RSH-CAM on five of the defect's structures and on the perfect cell, with the atoms held. Those are the states that were stable in r²SCAN or might become so, with any other spin that lay lowest in PBEsol but that neither of the two could hold, and the hybrid hasn't tested any other charge. The valence-band top is the perfect cell's highest level, moved by r²SCAN's step from its k-point to the true top, and the gap of 2.8 eV is DD-RSH-CAM's by our DFT code. DD-RSH-CAM's share of exact exchange falls from 100% at short range to 12% at long range, which is the inverse of the crystal's electronic permittivity, and is half way between at 0.3 Å. Where a band edge is made of d levels whose shell isn't full, DD-RSH-CAM's gap can be far too wide: by 1 to 3 eV in the monoxides from MnO to NiO (Liu et al., 2020, J. Phys.: Condens. Matter 32, 015502). In our tests it is 0.7 eV too wide in TiO₂, whose shell is empty, and in LiCoO₂, whose cobalt has no moment, it is 6.5 eV where HSE06 gives 4.2. Our DFT code then ran each of VASP's DD-RSH-CAM supercells again, with its own PAW files, starting from VASP's spins, and sought no other spin. The hybrid's energies and forces, the potentials for its size corrections and the perfect cell's levels are all our DFT code's. VASP's runs give only the shapes and heights of the defect's orbitals, which decide whether a state counts, and the atoms' shares of the spin.", "A charge of −1 isn't counted, since its last carriers may belong to the host, and stay near the defect only in so small a cell. But it may be a real state of the defect.", "As the Fermi level rises through the gap, the defect's charge seems to go from +3 to +2, then +1, then 0, then −1. (+3/+2) lies 0.54 eV above the valence-band top and 2.22 eV below the conduction-band bottom. (+2/+1) lies 1.33 eV above the valence-band top and 1.43 eV below the conduction-band bottom. (+1/0) lies 2.19 eV above the valence-band top and 0.56 eV below the conduction-band bottom. (0/−1) isn't settled, and came out 2.35 eV above the valence-band top and 0.41 eV below the conduction-band bottom.", "Counting from the valence-band top, the study from r²SCAN's energies, in HSE06's gap of 2.3 eV, has (+3/+2) at 1.09 eV; (+2/+1) at 1.44 eV; (+1/0) not settled. That puts (+3/+2) 1.26 eV and (+2/+1) 0.90 eV below HSE06's conduction-band bottom. That study's figures are by VASP.", "At a charge of +3, it has 4 N at 1.83 to 1.87 Å, where Zn had 4 N at 2.01 to 2.06 Å. At a charge of +2, with one unpaired electron and 77% of the atoms' spin on one V, it has 4 N at 1.87 to 1.93 Å, where Zn had 4 N at 2.01 to 2.06 Å. At a charge of +1, with two unpaired electrons and 75% of the atoms' spin on one V, it has 4 N at 1.90 to 1.95 Å, where Zn had 4 N at 2.01 to 2.06 Å. At a charge of 0, with three unpaired electrons and 78% of the atoms' spin on two V, it has 4 N at 1.91 to 1.96 Å, where Zn had 4 N at 2.01 to 2.06 Å. At a charge of −1, with four unpaired electrons and 79% of the atoms' spin on three V, it has 4 N at 1.93 to 1.96 Å, where Zn had 4 N at 2.01 to 2.06 Å.", "At a charge of 0, DD-RSH-CAM leaves a force of 2.1 eV/Å, net of any in the perfect cell, on an atom, so that state might gain up to some tenths of an eV by relaxing."]}, "run_times": {"this_property": ["Our DFT code, r²SCAN DFPT permittivity and Born charges with their ground state (12 atoms, 5×5×5 k-mesh, further k-points of its own for the field's response): 53 s on 4 vCPUs (Intel Xeon Platinum 8259CL).", "Our DFT code, RPA@r²SCAN dielectric matrix at one q-point with its ground state (12 atoms, 4 k-points, 1,234 empty bands, 150 eV screening cutoff): 16 s on 16 vCPUs (AMD EPYC).", "Our DFT code, DD-RSH-CAM single point (12 atoms, 5×5×5 k-mesh): 47 s on 16 vCPUs (AMD EPYC).", "Our DFT code, DD-RSH-CAM's screened stand-in single point with band energies (12 atoms, 5×5×5 k-mesh, bands at 5 k-points): 1.8 min on 16 vCPUs (AMD EPYC).", "Our DFT code, r²SCAN single point (12 atoms, 72 k-points): 14 s on 4 vCPUs (Intel Xeon).", "Our DFT code, HSE06 single point with band energies (12 atoms, 5×5×5 k-mesh, bands at 5 k-points): 86 s on 16 vCPUs (AMD EPYC).", "Our DFT code, r²SCAN single point with band energies (12 atoms, 126 k-points, bands at 4 k-points): 11 s on 4 vCPUs (Intel Xeon 6975P-C).", "Our DFT code, r²SCAN DFPT Γ-point phonons, permittivity and Born charges with their ground state (12 atoms, 5×5×5 k-mesh, further k-points of its own for the field's response): 2.1 min on 4 vCPUs (Intel Xeon 6975P-C).", "pydefect, finite-size charge corrections, 31 runs: 2 to 4 s each on 4 vCPUs, summing to 70 s.", "Our DFT code, DD-RSH-CAM single point of a supercell, 6 runs (72 atoms, 1 k-point): from 4.9 min to 25 min (spin-polarised) on 4 vCPUs (Intel Xeon), summing to 73 min.", "Its runs, timed or not, include those on the perfect crystal, and the semilocal search for the defect's structures."]}}